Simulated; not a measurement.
{"formula": "Cs3NbSe4", "space_group": "Pnma", "property": "electric field gradients and quadrupole couplings", "method": {"name": "r²SCAN+rVV10", "program": "dft", "known_error": "In our tests on 74 crystals, 83 quadrupole couplings of various elements lay typically 10% from the measured ones, and within 25% four times in five, though small ones can be far off."}, "notes": ["The gradients are for atoms at rest. Vzz is the tensor's principal value of largest size. A coupling is the size of eQVzz/h, for the isotope's tabulated quadrupole moment Q (Stone, IAEA, INDC(NDS)-0833, 2021). A site's number counts its element's sites in the structure's order.", "The remaining notes are on the crystal's structure and ground state.", "The gap in r²SCAN+rVV10 is typically 20 to 30% too narrow, by our tests."], "caution": "Some of these results are doubtful; see the notes after them.", "structure": {"cell": {"a": 10.241, "b": 11.822, "c": 10.249}, "sites": [["Cs", "4c", 0.1449, 0.25, 0.093], ["Cs", "8d", 0.0462, 0.5398, 0.2935], ["Nb", "4c", 0.2205, 0.25, 0.5203], ["Se", "4c", 0.0029, 0.25, 0.4303], ["Se", "4c", 0.2058, 0.25, 0.7536], ["Se", "8d", 0.1672, 0.5817, 0.9532]], "relaxed_in": "r²SCAN+rVV10", "starting_structure": "a measured one from the Crystallography Open Database"}, "values": {"sites": {"Cs1": {"Vzz_1e21_V_per_m2": 7.21, "asymmetry": 0.45, "isotope": "133Cs", "quadrupole_coupling_size_MHz": 0.598, "highest_NQR_line_MHz": 0.125}, "Cs2": {"Vzz_1e21_V_per_m2": 5.17, "asymmetry": 0.43, "isotope": "133Cs", "quadrupole_coupling_size_MHz": 0.429, "highest_NQR_line_MHz": 0.09}, "Nb": {"Vzz_1e21_V_per_m2": -1.2, "asymmetry": 0.72, "Vzz_axis": "along b", "isotope": "93Nb", "quadrupole_coupling_size_MHz": 9.26, "highest_NQR_line_MHz": 1.48}, "Se1": {"Vzz_1e21_V_per_m2": -0.78, "asymmetry": 0.84}, "Se2": {"Vzz_1e21_V_per_m2": -1.6, "asymmetry": 0.82}, "Se3": {"Vzz_1e21_V_per_m2": -1.14, "asymmetry": 0.82}}}, "ground_state": {"method": "r²SCAN+rVV10", "program": "dft", "energy_above_hull_meV_per_atom": 0, "magnetic_order": "none"}, "notes_on_the_results": {"notes": ["By Löwdin's projections, Nb's d orbitals hold 3.90 electrons, and dxy + dx²−y² − (dxz + dyz)/2 − dz² is −0.03, with z along the axis of Vzz. These counts move charge from anions to cations, so they compare only between sites with like neighbours, and to about 0.03 electron. A positive imbalance makes Vzz more positive, but uneven p orbitals, which aren't counted, often outweigh it.", "Where the asymmetry is near 1, Vzz's sign and axis say little.", "The remaining notes are on the crystal's structure and ground state.", "Learned potentials relaxed some other structures of this formula and put them higher, and DFT didn't calculate them, so one may still be lower."]}, "run_times": {"this_property": ["r²SCAN+rVV10 single point with electric field gradients (32 atoms, 36 k-points): 42 s on 16 vCPUs (AMD EPYC).", "r²SCAN+rVV10 single point (32 atoms, 36 k-points): 70 s on 16 vCPUs (AMD EPYC).", "Together these used 30 vCPU-minutes."]}}